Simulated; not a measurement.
{"formula": "HfPt", "space_group": "Pnma", "property": "orbital make-up of the electronic states", "method": {"name": "r²SCAN, with Löwdin's projections of the states", "program": "our DFT code", "known_error": "In our tests on 61 crystals, our DFT code and VASP agreed within 0.05 eV on a centre and 1 point on a share nine times in ten, but another choice of orbitals often changes a share by 10 to 60% of itself, and typically moves a centre by 0.1 eV, or by 0.3 for an early metal's d and 0.7 for a metal's p."}, "notes": ["Our DFT code projects the states on free atoms' orbitals, made orthogonal by Löwdin's method, and our own script averages over energy, so counts and shares are approximate.", "A shell's centre is the mean energy of the middle 80% of its filled states, over all its element's atoms, and its marks are the means around their 10% and 90% points. Its count includes its share of the bonds, so a formally empty shell has one too.", "Energies are from the Fermi level, and states are counted down to −12 eV, or −17 for Hf 5d. A shell may have gaps between its marks, so its centre is a mean and needn't be a level. Weight in a distant band can pull a mark far out, and the centre too.", "Densities of states are of both spins, and are converged to about 5%, except beside narrow peaks and in dips. Those at the Fermi level are averaged over about 0.1 eV, so beside a steep edge they take in its tail.", "The rest of the states lies in shells that aren't named, such as most elements' outer s, or in no orbital, as between the atoms. Most metals' empty p shells aren't projected on, so their neighbours' counts and shares take in part of that weight.", "These states are calculated without spin–orbit coupling, which would split Hf 5d and Pt 5d."], "structure": {"cell": {"a": 6.302, "b": 4.362, "c": 5.424}, "sites": [["Hf", "4c", 0.1764, 0.25, 0.1441], ["Pt", "4c", 0.045, 0.25, 0.6631]], "relaxed_in": "r²SCAN", "starting_structure": "a calculated one from the Alexandria database"}, "values": {"filled_shells": {"Hf 5d": {"electrons_per_atom": 2.9, "centre_eV": -2.98, "lower_mark_eV": -5.9, "upper_mark_eV": -0.3}, "Pt 5d": {"electrons_per_atom": 8.8, "centre_eV": -4.22, "lower_mark_eV": -5.7, "upper_mark_eV": -2.7}}, "states_at_the_fermi_level_per_eV_per_atom": 0.59, "mean_states_per_eV_per_atom_in_ranges_from_the_fermi_level": {"−1.5 to 0 eV": 0.54, "−0.3 to 0 eV": 0.64, "0 to 0.3 eV": 0.5, "0 to 1.5 eV": 0.57}, "shares_at_the_fermi_level_percent": {"Hf 5d": 63, "Pt 5d": 9, "the rest": 28}, "states_at_the_fermi_level_per_eV_per_atom_of_its_element": {"Hf 5d": 0.75, "Pt 5d": 0.11}}, "ground_state": {"method": "r²SCAN", "program": "our DFT code", "energy_above_hull_meV_per_atom": 20, "magnetic_order": "none"}, "notes_on_the_results": {"notes": ["Within 1.5 eV of the Fermi level the density of states, per eV and atom and averaged over about 0.1 eV, is highest (1.14) at the upper end of that range. Within 1.5 eV of the Fermi level it is lowest (0.34) at +1.00 eV.", "The remaining notes are on the crystal's structure and ground state.", "The crystal lies 20 meV per atom above another structure of this formula, one from the Materials Project in space group Cmcm."]}, "run_times": {"this_property": ["Our DFT code, r²SCAN single point with density of states (8 atoms, 336 k-points, 1,980-point k-mesh for the density of states): 42 s on 16 vCPUs (Intel Xeon)."]}}